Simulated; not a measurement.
{"formula": "Zn6P5", "space_group": "R-3c", "property": "relaxed structure and formation energy", "method": {"name": "r²SCAN", "program": "dft", "known_error": "On compounds other than oxides and halides in our tests, it missed measured formation enthalpies by 0.06 eV per atom and volumes by 1.6% on average. Its competing phases and elements may have used any of our builds. Put on one zero, their energies agreed within 0.13 meV per atom in nine of ten, but about one magnetic run in fifty ended in another state."}, "notes": ["A learned potential took the relaxation's first steps, and DFT finished it. No distortion of lower symmetry was looked for, except any that an order of spins or orbitals brings, so the crystal may be unstable against one.", "The hull is built from a list of measured and predicted phases of these elements, in the same method. Most of those were relaxed by a learned potential and then loosely by DFT, which in a few left the potential's cell as it was.", "The states at the Fermi level are averaged over about 0.1 eV.", "A label such as P1 counts that element's sites, in the structure's order.", "The formation energy is relative to hcp Zn and black P (measured enthalpies usually start from red P or else from white P, which lies higher).", "Our list of phases has no other structure of this formula, so none was compared."], "structure": {"cell": {"a": 11.032, "c": 10.731}, "sites": [["Zn", "36f", 0.0771, 0.2359, 0.4096], ["P", "12c", 0, 0, 0.1494], ["P", "18e", 0.3454, 0, 0.25]], "relaxed_in": "r²SCAN", "before_relaxation": {"source": "a guess, made by putting other elements into another crystal's structure, and relaxing or resizing it with learned potentials", "space_group": "R-3c", "cell": {"a": 10.913, "c": 10.947}, "sites": [["Zn", "36f", 0.0747, 0.238, 0.4076], ["P", "12c", 0, 0, 0.1504], ["P", "18e", 0.3491, 0, 0.25]]}}, "values": {"formation_energy_eV_per_atom": -0.19, "energy_above_hull_meV_per_atom": 98, "cohesive_energy_eV_per_atom": 2.53, "band_gap_eV": 0.0, "states_at_fermi_level_per_eV_per_atom": 0.4, "unenhanced_sommerfeld_coefficient_mJ_per_K2_per_mol_of_atoms": 0.95, "density_g_per_cm3": 4.82, "volume_Å3_per_atom": 17.14, "magnetic_order": "none", "dimensions_of_bonding": 3, "is_polar": false, "nearest_neighbours_Å": {"P–P": 2.16, "Zn–P": 2.38}, "neighbours": {"Zn": "4 P at 2.38 to 2.49 Å and 3 Zn (1 at 2.64 and 2 at 3.01 Å) [ZnP₄, with angles of 94 to 132°]", "P1": "1 P at 2.16 Å and 3 Zn at 2.38 Å", "P2": "6 Zn (2 at 2.43, 2 at 2.48 and 2 at 2.49 Å)"}, "lowest_mixture_of_other_formulas": [{"formula": "Zn3P2", "space_group": "P4_2/nmc", "share_of_atoms": 0.795, "formation_energy_eV_per_atom": -0.277, "structure_is_from": "the Materials Project"}, {"formula": "ZnP2", "space_group": "P4_32_12", "share_of_atoms": 0.204, "formation_energy_eV_per_atom": -0.331, "structure_is_from": "the Materials Project"}], "energy_above_that_mixture_meV_per_atom": 98}, "notes_on_the_results": {"notes": ["Through its 4 P, Zn shares edges with 2 Zn, and corners with 13 Zn (Zn–P–Zn 75 to 158°).", "The relaxed crystal is itself among the listed phases, one built by analogy with a form of Zn₆Sb₅.", "No lower state came from starting with parallel spins.", "Its Fermi level lies about 0.8 eV below a gap of about 1.3 eV, with 2 holes between them for every 22 atoms."]}, "run_times": {"relaxation_and_ground_state": ["The learned potential PET-MAD, first guess at the structure, which DFT may not use (22 atoms): 15 s on 4 vCPUs (AMD EPYC).", "r²SCAN single point, 2 runs (22 atoms): 17 s (100 k-points, light settings) and 42 s (54 k-points, spin-polarised) on 4 vCPUs (Intel Xeon).", "r²SCAN single point, 3 runs (22 atoms): from 15 s (275 k-points) to 18 s (100 k-points, spin-polarised, light settings) on 16 vCPUs (Intel Xeon), summing to 50 s.", "r²SCAN relaxation (22 atoms, 5×5×5 k-mesh, 5 steps): 25 s on 16 vCPUs (Intel Xeon).", "r²SCAN single point with band energies (22 atoms, 128 k-points, bands at 82 k-points): 22 s on 16 vCPUs (Intel Xeon).", "Together these used 31 vCPU-minutes."]}}